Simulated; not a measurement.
{"series": "Trapped holes in amorphous In–Ga–Zn oxides with Ga:Zn = 1:1", "what_changes": "In's share of the cations, and the rate of cooling where the members' names differ in it", "about": "These values are gathered from the members' own records, and the series may have further members that aren't given here. A pair of members is compared in the methods that have both. The methods disagree on it if two put it in opposite orders, each by more than any stated margin, and it's otherwise too close to tell if one is within that margin. Signs are counted likewise. A percentage is null where the mean size is within the margin. Agreement between methods doesn't show that they're right.", "quantities": [{"quantity": "the mean over sites of the level (+2/0) from the conduction edge, in eV", "methods_and_checks": ["Plane-wave PAW DFT in our DFT code, in periodic amorphous cells of about 72 metal atoms that a learned potential quenched and r²SCAN relaxed. r²SCAN found the structures, and the hybrids are single points there. DD-PBE0 has 1/ε∞ of exact exchange, and HISS is a double range-separated hybrid. Each site is an O that was chosen for having the largest share of its cell's highest filled level in r²SCAN. \"HSE06, relaxed\" is no single point, but has each structure converged again in HSE06. At each charge DFT relaxed starting structures about the site. Where a first round of those gave a form of the wanted sort, with an even number of electrons, a learned potential proposed more. The lowest form of that sort was taken, which needn't be the lowest in the cell. Where hops were searched, it then settled, step by step, into any lower minimum that it reaches with its charge kept, either over less than 0.2 eV or, if that minimum is no hop away, by a way no higher than its lowest hop. The film wasn't annealed about it. No atom comes or goes, and charge 0 is the perfect film. At +2 two O are bonded, as a peroxide. The first starts lay within about 3.5 Å of the chosen O, and were followed wherever they relaxed to. At +1 one hole is trapped, within 4.2 Å of the chosen O, and may lie on other atoms. A single hole counts as trapped if two atoms have at least 0.45 of its spin in r²SCAN, by Hirshfeld's moments. r²SCAN tends to spread a hole, and to distort the film too little about it. It may find none where a hybrid would, and the hybrids' single points may bind one too weakly. That, or a missed form, would make the correlation energy U too low. So a hole was also relaxed in HSE06 directly, with the metals pushed back from one O near the defect, and the spin set there. It began from r²SCAN's lowest minimum, or from the form with no hole, and r²SCAN's starts may include its result. In \"HSE06, relaxed\", levels and comparisons between sites take the lower of the two forms, unless that hole went over 4.2 Å away. Where it's over 0.1 eV the lower, those comparisons leave out the other methods' values that involve this charge, as a film's means always do. They leave out those values in every method where HSE06's hole didn't stay at the defect, and r²SCAN's lies over 0.2 eV above one that spread or went elsewhere. A formation energy has the Fermi level at the same method's conduction edge and has Kumagai and Oba's correction for a charge's images. A level (q/q′) is the Fermi level at which those charges' lowest forms tie. Unless they say otherwise, levels are counted from the same method's conduction edge in the perfect cell, with its atoms at rest, so a positive one is in the band. The valence edge is that cell's highest filled level, and a level under it means that the holes would rather be in the band. Two charges' forms may lie at different places, and what is calculated from both then includes the energy of that move. A site that has no such form, as one that traps nothing, has no value. Two sites that lead to one form count once. The methods share their sites, so they can agree on a difference that is only the sites' scatter. At 30 sites of ten such defects in three compositions, r²SCAN's search was repeated with up to twice the starts and other random shakes. Of their 55 forms, 51 kept their energy within 0.05 eV. The other four differed by 0.3 to 0.5 eV (20 to 35% of r²SCAN's mean gap), two each way, so a search can miss a lower form. In cells four times as large, relaxed again in r²SCAN at the lower cutoff and with no new search, 55 formation energies moved by 0.13 eV, and 39 levels by 0.12 (root mean squares; both about 9% of that gap). Those of charged added O, of two holes and of two trapped electrons moved by up to 0.5. One lone hole spread further there. At the same structures, 16 r²SCAN levels differed in VASP by 0.04 eV, and 47 formation energies by 0.08 (root mean squares; 3 and 6% of that gap). From each method's conduction edge, 27 two-electron levels of added O, and of N, F or Cl in an O's place, lay on average 0.60 eV higher in r²SCAN than in the RPA with G₀W₀'s edge, and 0.42 higher in HSE06 (20 and 14% of G₀W₀'s gap). DD-PBE0's and HISS's differed from the RPA's by 2 and 4% of it (root mean squares). No energy or level of this defect in an amorphous film was compared with a measurement, so those and their trends with composition are unchecked. We found no sound measured energy of a peroxide of In, Ga or Zn. In crystals, the enthalpies of making Li₂O₂, SrO₂ and BaO₂ from their metals' oxides and O₂ were compared with measured ones, at 298 K and with r²SCAN's harmonic modes. HSE06's were too high by 0.29 eV for each added O (a root mean square; 49% of their size), which misses our bar of 0.2 eV, DD-PBE0's by 49%, HISS's by 41% and r²SCAN's by 27%. HSE06's changes between metals were off by 17% of the measured changes, within our bar of 50%. In crystalline β-Ga₂O₃ a spin resonance is put down to a hole that traps itself on one O, though that is disputed. r²SCAN's search found none there, which is a miss. HSE06's direct relaxation was added after that, and so doesn't count, but traps one, with its level 0.14 eV (3% of the gap) over the valence edge. HSE06's gap of amorphous InGaZnO₄ is 21% under measured ones, and DD-PBE0's and HISS's are 8 to 9% over."], "members": [{"member": "In:Ga:Zn = 0:1:1, cooled at 10 K/ps", "note": "Over 8 of 8 sites, with a standard error of about 0.08.", "r²SCAN": -1.95, "HSE06": -2.21, "DD-PBE0": -2.76, "HISS": -2.67, "HSE06, relaxed": -2.22}, {"member": "In:Ga:Zn = 1:1:1, cooled at 10 K/ps", "note": "Over 8 of 8 sites, with a standard error of about 0.06.", "r²SCAN": -1.5, "HSE06": -1.69, "DD-PBE0": -2.1, "HISS": -2.15, "HSE06, relaxed": -1.71}, {"member": "In:Ga:Zn = 2:1:1, cooled at 10 K/ps", "note": "Over 8 of 8 sites, with a standard error of about 0.06.", "r²SCAN": -1.22, "HSE06": -1.38, "DD-PBE0": -1.75, "HISS": -1.83, "HSE06, relaxed": -1.41}, {"member": "In:Ga:Zn = 3:1:1, cooled at 10 K/ps", "note": "Over 8 of 8 sites, with a standard error of about 0.06.", "r²SCAN": -1.2, "HSE06": -1.36, "DD-PBE0": -1.7, "HISS": -1.83, "HSE06, relaxed": -1.38}, {"member": "In:Ga:Zn = 4:1:1, cooled at 10 K/ps", "note": "Over 7 of 7 sites, with a standard error of about 0.03.", "r²SCAN": -1.11, "HSE06": -1.25, "DD-PBE0": -1.58, "HISS": -1.7, "HSE06, relaxed": -1.28}, {"member": "In:Ga:Zn = 10:1:1, cooled at 30 K/ps", "note": "Over 7 of 7 sites, with a standard error of about 0.05.", "r²SCAN": -1.03, "HSE06": -1.14, "DD-PBE0": -1.44, "HISS": -1.59, "HSE06, relaxed": -1.17}], "agreement": {"margin": 0.12, "all methods": {"on_each_member's_sign": {"agree": 6, "disagree": 0}, "on_each_pair's_order": {"agree": 11, "disagree": 0, "too_close_to_tell": 4}}, "HSE06 against r²SCAN": {"on_each_member's_sign": {"agree": 6, "disagree": 0}, "on_each_pair's_order": {"agree": 11, "disagree": 0, "too_close_to_tell": 4}, "mean_difference": -0.17, "mean_absolute_difference_as_percent_of_the_mean_size": 12.7, "mean_absolute_difference_in_changes_between_members_as_percent_of_their_mean_size": 15.5}, "DD-PBE0 against r²SCAN": {"on_each_member's_sign": {"agree": 6, "disagree": 0}, "on_each_pair's_order": {"agree": 11, "disagree": 0, "too_close_to_tell": 4}, "mean_difference": -0.553, "mean_absolute_difference_as_percent_of_the_mean_size": 41.4, "mean_absolute_difference_in_changes_between_members_as_percent_of_their_mean_size": 41.8}, "HISS against r²SCAN": {"on_each_member's_sign": {"agree": 6, "disagree": 0}, "on_each_pair's_order": {"agree": 11, "disagree": 0, "too_close_to_tell": 4}, "mean_difference": -0.627, "mean_absolute_difference_as_percent_of_the_mean_size": 46.9, "mean_absolute_difference_in_changes_between_members_as_percent_of_their_mean_size": 17.3}, "HSE06, relaxed against r²SCAN": {"on_each_member's_sign": {"agree": 6, "disagree": 0}, "on_each_pair's_order": {"agree": 11, "disagree": 0, "too_close_to_tell": 4}, "mean_difference": -0.193, "mean_absolute_difference_as_percent_of_the_mean_size": 14.5, "mean_absolute_difference_in_changes_between_members_as_percent_of_their_mean_size": 13.5}}}, {"quantity": "the mean over sites of the level (+2/+1) from the conduction edge, in eV", "methods_and_checks": ["Plane-wave PAW DFT in our DFT code, in periodic amorphous cells of about 72 metal atoms that a learned potential quenched and r²SCAN relaxed. r²SCAN found the structures, and the hybrids are single points there. DD-PBE0 has 1/ε∞ of exact exchange, and HISS is a double range-separated hybrid. Each site is an O that was chosen for having the largest share of its cell's highest filled level in r²SCAN. \"HSE06, relaxed\" is no single point, but has each structure converged again in HSE06. At each charge DFT relaxed starting structures about the site. Where a first round of those gave a form of the wanted sort, with an even number of electrons, a learned potential proposed more. The lowest form of that sort was taken, which needn't be the lowest in the cell. Where hops were searched, it then settled, step by step, into any lower minimum that it reaches with its charge kept, either over less than 0.2 eV or, if that minimum is no hop away, by a way no higher than its lowest hop. The film wasn't annealed about it. No atom comes or goes, and charge 0 is the perfect film. At +2 two O are bonded, as a peroxide. The first starts lay within about 3.5 Å of the chosen O, and were followed wherever they relaxed to. At +1 one hole is trapped, within 4.2 Å of the chosen O, and may lie on other atoms. A single hole counts as trapped if two atoms have at least 0.45 of its spin in r²SCAN, by Hirshfeld's moments. r²SCAN tends to spread a hole, and to distort the film too little about it. It may find none where a hybrid would, and the hybrids' single points may bind one too weakly. That, or a missed form, would make the correlation energy U too low. So a hole was also relaxed in HSE06 directly, with the metals pushed back from one O near the defect, and the spin set there. It began from r²SCAN's lowest minimum, or from the form with no hole, and r²SCAN's starts may include its result. In \"HSE06, relaxed\", levels and comparisons between sites take the lower of the two forms, unless that hole went over 4.2 Å away. Where it's over 0.1 eV the lower, those comparisons leave out the other methods' values that involve this charge, as a film's means always do. They leave out those values in every method where HSE06's hole didn't stay at the defect, and r²SCAN's lies over 0.2 eV above one that spread or went elsewhere. A formation energy has the Fermi level at the same method's conduction edge and has Kumagai and Oba's correction for a charge's images. A level (q/q′) is the Fermi level at which those charges' lowest forms tie. Unless they say otherwise, levels are counted from the same method's conduction edge in the perfect cell, with its atoms at rest, so a positive one is in the band. The valence edge is that cell's highest filled level, and a level under it means that the holes would rather be in the band. Two charges' forms may lie at different places, and what is calculated from both then includes the energy of that move. A site that has no such form, as one that traps nothing, has no value. Two sites that lead to one form count once. The methods share their sites, so they can agree on a difference that is only the sites' scatter. At 30 sites of ten such defects in three compositions, r²SCAN's search was repeated with up to twice the starts and other random shakes. Of their 55 forms, 51 kept their energy within 0.05 eV. The other four differed by 0.3 to 0.5 eV (20 to 35% of r²SCAN's mean gap), two each way, so a search can miss a lower form. In cells four times as large, relaxed again in r²SCAN at the lower cutoff and with no new search, 55 formation energies moved by 0.13 eV, and 39 levels by 0.12 (root mean squares; both about 9% of that gap). Those of charged added O, of two holes and of two trapped electrons moved by up to 0.5. One lone hole spread further there. At the same structures, 16 r²SCAN levels differed in VASP by 0.04 eV, and 47 formation energies by 0.08 (root mean squares; 3 and 6% of that gap). From each method's conduction edge, 27 two-electron levels of added O, and of N, F or Cl in an O's place, lay on average 0.60 eV higher in r²SCAN than in the RPA with G₀W₀'s edge, and 0.42 higher in HSE06 (20 and 14% of G₀W₀'s gap). DD-PBE0's and HISS's differed from the RPA's by 2 and 4% of it (root mean squares). No energy or level of this defect in an amorphous film was compared with a measurement, so those and their trends with composition are unchecked. We found no sound measured energy of a peroxide of In, Ga or Zn. In crystals, the enthalpies of making Li₂O₂, SrO₂ and BaO₂ from their metals' oxides and O₂ were compared with measured ones, at 298 K and with r²SCAN's harmonic modes. HSE06's were too high by 0.29 eV for each added O (a root mean square; 49% of their size), which misses our bar of 0.2 eV, DD-PBE0's by 49%, HISS's by 41% and r²SCAN's by 27%. HSE06's changes between metals were off by 17% of the measured changes, within our bar of 50%. In crystalline β-Ga₂O₃ a spin resonance is put down to a hole that traps itself on one O, though that is disputed. r²SCAN's search found none there, which is a miss. HSE06's direct relaxation was added after that, and so doesn't count, but traps one, with its level 0.14 eV (3% of the gap) over the valence edge. HSE06's gap of amorphous InGaZnO₄ is 21% under measured ones, and DD-PBE0's and HISS's are 8 to 9% over."], "members": [{"member": "In:Ga:Zn = 0:1:1, cooled at 10 K/ps", "note": "Over 8 of 8 sites, with a standard error of about 0.13.", "HSE06, relaxed": -1.9}, {"member": "In:Ga:Zn = 1:1:1, cooled at 10 K/ps", "note": "Over 8 of 8 sites, with a standard error of about 0.07.", "HSE06, relaxed": -1.4}, {"member": "In:Ga:Zn = 2:1:1, cooled at 10 K/ps", "note": "Over 8 of 8 sites, with a standard error of about 0.10.", "HSE06, relaxed": -1.08}, {"member": "In:Ga:Zn = 3:1:1, cooled at 10 K/ps", "note": "Over 8 of 8 sites, with a standard error of about 0.08.", "HSE06, relaxed": -1.06}, {"member": "In:Ga:Zn = 4:1:1, cooled at 10 K/ps", "note": "Over 7 of 7 sites, with a standard error of about 0.08.", "HSE06, relaxed": -0.91}, {"member": "In:Ga:Zn = 10:1:1, cooled at 30 K/ps", "note": "Over 7 of 7 sites, with a standard error of about 0.05.", "HSE06, relaxed": -0.79}]}, {"quantity": "the mean over sites of the level (+1/0) from the conduction edge, in eV", "methods_and_checks": ["Plane-wave PAW DFT in our DFT code, in periodic amorphous cells of about 72 metal atoms that a learned potential quenched and r²SCAN relaxed. r²SCAN found the structures, and the hybrids are single points there. DD-PBE0 has 1/ε∞ of exact exchange, and HISS is a double range-separated hybrid. Each site is an O that was chosen for having the largest share of its cell's highest filled level in r²SCAN. \"HSE06, relaxed\" is no single point, but has each structure converged again in HSE06. At each charge DFT relaxed starting structures about the site. Where a first round of those gave a form of the wanted sort, with an even number of electrons, a learned potential proposed more. The lowest form of that sort was taken, which needn't be the lowest in the cell. Where hops were searched, it then settled, step by step, into any lower minimum that it reaches with its charge kept, either over less than 0.2 eV or, if that minimum is no hop away, by a way no higher than its lowest hop. The film wasn't annealed about it. No atom comes or goes, and charge 0 is the perfect film. At +2 two O are bonded, as a peroxide. The first starts lay within about 3.5 Å of the chosen O, and were followed wherever they relaxed to. At +1 one hole is trapped, within 4.2 Å of the chosen O, and may lie on other atoms. A single hole counts as trapped if two atoms have at least 0.45 of its spin in r²SCAN, by Hirshfeld's moments. r²SCAN tends to spread a hole, and to distort the film too little about it. It may find none where a hybrid would, and the hybrids' single points may bind one too weakly. That, or a missed form, would make the correlation energy U too low. So a hole was also relaxed in HSE06 directly, with the metals pushed back from one O near the defect, and the spin set there. It began from r²SCAN's lowest minimum, or from the form with no hole, and r²SCAN's starts may include its result. In \"HSE06, relaxed\", levels and comparisons between sites take the lower of the two forms, unless that hole went over 4.2 Å away. Where it's over 0.1 eV the lower, those comparisons leave out the other methods' values that involve this charge, as a film's means always do. They leave out those values in every method where HSE06's hole didn't stay at the defect, and r²SCAN's lies over 0.2 eV above one that spread or went elsewhere. A formation energy has the Fermi level at the same method's conduction edge and has Kumagai and Oba's correction for a charge's images. A level (q/q′) is the Fermi level at which those charges' lowest forms tie. Unless they say otherwise, levels are counted from the same method's conduction edge in the perfect cell, with its atoms at rest, so a positive one is in the band. The valence edge is that cell's highest filled level, and a level under it means that the holes would rather be in the band. Two charges' forms may lie at different places, and what is calculated from both then includes the energy of that move. A site that has no such form, as one that traps nothing, has no value. Two sites that lead to one form count once. The methods share their sites, so they can agree on a difference that is only the sites' scatter. At 30 sites of ten such defects in three compositions, r²SCAN's search was repeated with up to twice the starts and other random shakes. Of their 55 forms, 51 kept their energy within 0.05 eV. The other four differed by 0.3 to 0.5 eV (20 to 35% of r²SCAN's mean gap), two each way, so a search can miss a lower form. In cells four times as large, relaxed again in r²SCAN at the lower cutoff and with no new search, 55 formation energies moved by 0.13 eV, and 39 levels by 0.12 (root mean squares; both about 9% of that gap). Those of charged added O, of two holes and of two trapped electrons moved by up to 0.5. One lone hole spread further there. At the same structures, 16 r²SCAN levels differed in VASP by 0.04 eV, and 47 formation energies by 0.08 (root mean squares; 3 and 6% of that gap). From each method's conduction edge, 27 two-electron levels of added O, and of N, F or Cl in an O's place, lay on average 0.60 eV higher in r²SCAN than in the RPA with G₀W₀'s edge, and 0.42 higher in HSE06 (20 and 14% of G₀W₀'s gap). DD-PBE0's and HISS's differed from the RPA's by 2 and 4% of it (root mean squares). No energy or level of this defect in an amorphous film was compared with a measurement, so those and their trends with composition are unchecked. We found no sound measured energy of a peroxide of In, Ga or Zn. In crystals, the enthalpies of making Li₂O₂, SrO₂ and BaO₂ from their metals' oxides and O₂ were compared with measured ones, at 298 K and with r²SCAN's harmonic modes. HSE06's were too high by 0.29 eV for each added O (a root mean square; 49% of their size), which misses our bar of 0.2 eV, DD-PBE0's by 49%, HISS's by 41% and r²SCAN's by 27%. HSE06's changes between metals were off by 17% of the measured changes, within our bar of 50%. In crystalline β-Ga₂O₃ a spin resonance is put down to a hole that traps itself on one O, though that is disputed. r²SCAN's search found none there, which is a miss. HSE06's direct relaxation was added after that, and so doesn't count, but traps one, with its level 0.14 eV (3% of the gap) over the valence edge. HSE06's gap of amorphous InGaZnO₄ is 21% under measured ones, and DD-PBE0's and HISS's are 8 to 9% over."], "members": [{"member": "In:Ga:Zn = 0:1:1, cooled at 10 K/ps", "note": "Over 8 of 8 sites, with a standard error of about 0.10.", "HSE06, relaxed": -2.54}, {"member": "In:Ga:Zn = 1:1:1, cooled at 10 K/ps", "note": "Over 8 of 8 sites, with a standard error of about 0.07.", "HSE06, relaxed": -2.02}, {"member": "In:Ga:Zn = 2:1:1, cooled at 10 K/ps", "note": "Over 8 of 8 sites, with a standard error of about 0.04.", "HSE06, relaxed": -1.74}, {"member": "In:Ga:Zn = 3:1:1, cooled at 10 K/ps", "note": "Over 8 of 8 sites, with a standard error of about 0.08.", "HSE06, relaxed": -1.69}, {"member": "In:Ga:Zn = 4:1:1, cooled at 10 K/ps", "note": "Over 7 of 7 sites, with a standard error of about 0.05.", "HSE06, relaxed": -1.66}, {"member": "In:Ga:Zn = 10:1:1, cooled at 30 K/ps", "note": "Over 7 of 7 sites, with a standard error of about 0.06.", "HSE06, relaxed": -1.55}]}, {"quantity": "the mean over sites of the level (+2/0) over the valence edge, in eV", "methods_and_checks": ["Plane-wave PAW DFT in our DFT code, in periodic amorphous cells of about 72 metal atoms that a learned potential quenched and r²SCAN relaxed. r²SCAN found the structures, and the hybrids are single points there. DD-PBE0 has 1/ε∞ of exact exchange, and HISS is a double range-separated hybrid. Each site is an O that was chosen for having the largest share of its cell's highest filled level in r²SCAN. \"HSE06, relaxed\" is no single point, but has each structure converged again in HSE06. At each charge DFT relaxed starting structures about the site. Where a first round of those gave a form of the wanted sort, with an even number of electrons, a learned potential proposed more. The lowest form of that sort was taken, which needn't be the lowest in the cell. Where hops were searched, it then settled, step by step, into any lower minimum that it reaches with its charge kept, either over less than 0.2 eV or, if that minimum is no hop away, by a way no higher than its lowest hop. The film wasn't annealed about it. No atom comes or goes, and charge 0 is the perfect film. At +2 two O are bonded, as a peroxide. The first starts lay within about 3.5 Å of the chosen O, and were followed wherever they relaxed to. At +1 one hole is trapped, within 4.2 Å of the chosen O, and may lie on other atoms. A single hole counts as trapped if two atoms have at least 0.45 of its spin in r²SCAN, by Hirshfeld's moments. r²SCAN tends to spread a hole, and to distort the film too little about it. It may find none where a hybrid would, and the hybrids' single points may bind one too weakly. That, or a missed form, would make the correlation energy U too low. So a hole was also relaxed in HSE06 directly, with the metals pushed back from one O near the defect, and the spin set there. It began from r²SCAN's lowest minimum, or from the form with no hole, and r²SCAN's starts may include its result. In \"HSE06, relaxed\", levels and comparisons between sites take the lower of the two forms, unless that hole went over 4.2 Å away. Where it's over 0.1 eV the lower, those comparisons leave out the other methods' values that involve this charge, as a film's means always do. They leave out those values in every method where HSE06's hole didn't stay at the defect, and r²SCAN's lies over 0.2 eV above one that spread or went elsewhere. A formation energy has the Fermi level at the same method's conduction edge and has Kumagai and Oba's correction for a charge's images. A level (q/q′) is the Fermi level at which those charges' lowest forms tie. Unless they say otherwise, levels are counted from the same method's conduction edge in the perfect cell, with its atoms at rest, so a positive one is in the band. The valence edge is that cell's highest filled level, and a level under it means that the holes would rather be in the band. Two charges' forms may lie at different places, and what is calculated from both then includes the energy of that move. A site that has no such form, as one that traps nothing, has no value. Two sites that lead to one form count once. The methods share their sites, so they can agree on a difference that is only the sites' scatter. At 30 sites of ten such defects in three compositions, r²SCAN's search was repeated with up to twice the starts and other random shakes. Of their 55 forms, 51 kept their energy within 0.05 eV. The other four differed by 0.3 to 0.5 eV (20 to 35% of r²SCAN's mean gap), two each way, so a search can miss a lower form. In cells four times as large, relaxed again in r²SCAN at the lower cutoff and with no new search, 55 formation energies moved by 0.13 eV, and 39 levels by 0.12 (root mean squares; both about 9% of that gap). Those of charged added O, of two holes and of two trapped electrons moved by up to 0.5. One lone hole spread further there. At the same structures, 16 r²SCAN levels differed in VASP by 0.04 eV, and 47 formation energies by 0.08 (root mean squares; 3 and 6% of that gap). From each method's conduction edge, 27 two-electron levels of added O, and of N, F or Cl in an O's place, lay on average 0.60 eV higher in r²SCAN than in the RPA with G₀W₀'s edge, and 0.42 higher in HSE06 (20 and 14% of G₀W₀'s gap). DD-PBE0's and HISS's differed from the RPA's by 2 and 4% of it (root mean squares). No energy or level of this defect in an amorphous film was compared with a measurement, so those and their trends with composition are unchecked. We found no sound measured energy of a peroxide of In, Ga or Zn. In crystals, the enthalpies of making Li₂O₂, SrO₂ and BaO₂ from their metals' oxides and O₂ were compared with measured ones, at 298 K and with r²SCAN's harmonic modes. HSE06's were too high by 0.29 eV for each added O (a root mean square; 49% of their size), which misses our bar of 0.2 eV, DD-PBE0's by 49%, HISS's by 41% and r²SCAN's by 27%. HSE06's changes between metals were off by 17% of the measured changes, within our bar of 50%. In crystalline β-Ga₂O₃ a spin resonance is put down to a hole that traps itself on one O, though that is disputed. r²SCAN's search found none there, which is a miss. HSE06's direct relaxation was added after that, and so doesn't count, but traps one, with its level 0.14 eV (3% of the gap) over the valence edge. HSE06's gap of amorphous InGaZnO₄ is 21% under measured ones, and DD-PBE0's and HISS's are 8 to 9% over."], "members": [{"member": "In:Ga:Zn = 0:1:1, cooled at 10 K/ps", "note": "Over 8 of 8 sites, with a standard error of about 0.07.", "r²SCAN": -0.24, "HSE06": 0.73, "DD-PBE0": 1.45, "HISS": 1.19, "HSE06, relaxed": 0.75}, {"member": "In:Ga:Zn = 1:1:1, cooled at 10 K/ps", "note": "Over 8 of 8 sites, with a standard error of about 0.06.", "r²SCAN": -0.13, "HSE06": 0.8, "DD-PBE0": 1.33, "HISS": 1.24, "HSE06, relaxed": 0.83}, {"member": "In:Ga:Zn = 2:1:1, cooled at 10 K/ps", "note": "Over 8 of 8 sites, with a standard error of about 0.04.", "r²SCAN": 0.01, "HSE06": 0.93, "DD-PBE0": 1.41, "HISS": 1.4, "HSE06, relaxed": 0.97}, {"member": "In:Ga:Zn = 3:1:1, cooled at 10 K/ps", "note": "Over 8 of 8 sites, with a standard error of about 0.04.", "r²SCAN": -0.04, "HSE06": 0.86, "DD-PBE0": 1.3, "HISS": 1.29, "HSE06, relaxed": 0.92}, {"member": "In:Ga:Zn = 4:1:1, cooled at 10 K/ps", "note": "Over 7 of 7 sites, with a standard error of about 0.04.", "r²SCAN": 0.06, "HSE06": 0.96, "DD-PBE0": 1.38, "HISS": 1.41, "HSE06, relaxed": 1.0}, {"member": "In:Ga:Zn = 10:1:1, cooled at 30 K/ps", "note": "Over 7 of 7 sites, with a standard error of about 0.04.", "r²SCAN": 0.0, "HSE06": 0.92, "DD-PBE0": 1.3, "HISS": 1.37, "HSE06, relaxed": 0.96}], "agreement": {"margin": 0.1, "all methods": {"on_each_member's_sign": {"agree": 0, "disagree": 2, "too_close_to_tell": 4}, "on_each_pair's_order": {"agree": 0, "disagree": 3, "too_close_to_tell": 12}}, "HSE06 against r²SCAN": {"on_each_member's_sign": {"agree": 0, "disagree": 2, "too_close_to_tell": 4}, "on_each_pair's_order": {"agree": 7, "disagree": 0, "too_close_to_tell": 8}, "mean_difference": 0.923, "mean_absolute_difference_as_percent_of_the_mean_size": null, "mean_absolute_difference_in_changes_between_members_as_percent_of_their_mean_size": 22.4}, "DD-PBE0 against r²SCAN": {"on_each_member's_sign": {"agree": 0, "disagree": 2, "too_close_to_tell": 4}, "on_each_pair's_order": {"agree": 0, "disagree": 3, "too_close_to_tell": 12}, "mean_difference": 1.42, "mean_absolute_difference_as_percent_of_the_mean_size": null, "mean_absolute_difference_in_changes_between_members_as_percent_of_their_mean_size": 124.0}, "HISS against r²SCAN": {"on_each_member's_sign": {"agree": 0, "disagree": 2, "too_close_to_tell": 4}, "on_each_pair's_order": {"agree": 6, "disagree": 0, "too_close_to_tell": 9}, "mean_difference": 1.37, "mean_absolute_difference_as_percent_of_the_mean_size": null, "mean_absolute_difference_in_changes_between_members_as_percent_of_their_mean_size": 31.6}, "HSE06, relaxed against r²SCAN": {"on_each_member's_sign": {"agree": 0, "disagree": 2, "too_close_to_tell": 4}, "on_each_pair's_order": {"agree": 7, "disagree": 0, "too_close_to_tell": 8}, "mean_difference": 0.962, "mean_absolute_difference_as_percent_of_the_mean_size": null, "mean_absolute_difference_in_changes_between_members_as_percent_of_their_mean_size": 12.8}}}, {"quantity": "the mean over sites of the level (+2/+1) over the valence edge, in eV", "methods_and_checks": ["Plane-wave PAW DFT in our DFT code, in periodic amorphous cells of about 72 metal atoms that a learned potential quenched and r²SCAN relaxed. r²SCAN found the structures, and the hybrids are single points there. DD-PBE0 has 1/ε∞ of exact exchange, and HISS is a double range-separated hybrid. Each site is an O that was chosen for having the largest share of its cell's highest filled level in r²SCAN. \"HSE06, relaxed\" is no single point, but has each structure converged again in HSE06. At each charge DFT relaxed starting structures about the site. Where a first round of those gave a form of the wanted sort, with an even number of electrons, a learned potential proposed more. The lowest form of that sort was taken, which needn't be the lowest in the cell. Where hops were searched, it then settled, step by step, into any lower minimum that it reaches with its charge kept, either over less than 0.2 eV or, if that minimum is no hop away, by a way no higher than its lowest hop. The film wasn't annealed about it. No atom comes or goes, and charge 0 is the perfect film. At +2 two O are bonded, as a peroxide. The first starts lay within about 3.5 Å of the chosen O, and were followed wherever they relaxed to. At +1 one hole is trapped, within 4.2 Å of the chosen O, and may lie on other atoms. A single hole counts as trapped if two atoms have at least 0.45 of its spin in r²SCAN, by Hirshfeld's moments. r²SCAN tends to spread a hole, and to distort the film too little about it. It may find none where a hybrid would, and the hybrids' single points may bind one too weakly. That, or a missed form, would make the correlation energy U too low. So a hole was also relaxed in HSE06 directly, with the metals pushed back from one O near the defect, and the spin set there. It began from r²SCAN's lowest minimum, or from the form with no hole, and r²SCAN's starts may include its result. In \"HSE06, relaxed\", levels and comparisons between sites take the lower of the two forms, unless that hole went over 4.2 Å away. Where it's over 0.1 eV the lower, those comparisons leave out the other methods' values that involve this charge, as a film's means always do. They leave out those values in every method where HSE06's hole didn't stay at the defect, and r²SCAN's lies over 0.2 eV above one that spread or went elsewhere. A formation energy has the Fermi level at the same method's conduction edge and has Kumagai and Oba's correction for a charge's images. A level (q/q′) is the Fermi level at which those charges' lowest forms tie. Unless they say otherwise, levels are counted from the same method's conduction edge in the perfect cell, with its atoms at rest, so a positive one is in the band. The valence edge is that cell's highest filled level, and a level under it means that the holes would rather be in the band. Two charges' forms may lie at different places, and what is calculated from both then includes the energy of that move. A site that has no such form, as one that traps nothing, has no value. Two sites that lead to one form count once. The methods share their sites, so they can agree on a difference that is only the sites' scatter. At 30 sites of ten such defects in three compositions, r²SCAN's search was repeated with up to twice the starts and other random shakes. Of their 55 forms, 51 kept their energy within 0.05 eV. The other four differed by 0.3 to 0.5 eV (20 to 35% of r²SCAN's mean gap), two each way, so a search can miss a lower form. In cells four times as large, relaxed again in r²SCAN at the lower cutoff and with no new search, 55 formation energies moved by 0.13 eV, and 39 levels by 0.12 (root mean squares; both about 9% of that gap). Those of charged added O, of two holes and of two trapped electrons moved by up to 0.5. One lone hole spread further there. At the same structures, 16 r²SCAN levels differed in VASP by 0.04 eV, and 47 formation energies by 0.08 (root mean squares; 3 and 6% of that gap). From each method's conduction edge, 27 two-electron levels of added O, and of N, F or Cl in an O's place, lay on average 0.60 eV higher in r²SCAN than in the RPA with G₀W₀'s edge, and 0.42 higher in HSE06 (20 and 14% of G₀W₀'s gap). DD-PBE0's and HISS's differed from the RPA's by 2 and 4% of it (root mean squares). No energy or level of this defect in an amorphous film was compared with a measurement, so those and their trends with composition are unchecked. We found no sound measured energy of a peroxide of In, Ga or Zn. In crystals, the enthalpies of making Li₂O₂, SrO₂ and BaO₂ from their metals' oxides and O₂ were compared with measured ones, at 298 K and with r²SCAN's harmonic modes. HSE06's were too high by 0.29 eV for each added O (a root mean square; 49% of their size), which misses our bar of 0.2 eV, DD-PBE0's by 49%, HISS's by 41% and r²SCAN's by 27%. HSE06's changes between metals were off by 17% of the measured changes, within our bar of 50%. In crystalline β-Ga₂O₃ a spin resonance is put down to a hole that traps itself on one O, though that is disputed. r²SCAN's search found none there, which is a miss. HSE06's direct relaxation was added after that, and so doesn't count, but traps one, with its level 0.14 eV (3% of the gap) over the valence edge. HSE06's gap of amorphous InGaZnO₄ is 21% under measured ones, and DD-PBE0's and HISS's are 8 to 9% over."], "members": [{"member": "In:Ga:Zn = 0:1:1, cooled at 10 K/ps", "note": "Over 8 of 8 sites, with a standard error of about 0.14.", "HSE06, relaxed": 1.07}, {"member": "In:Ga:Zn = 1:1:1, cooled at 10 K/ps", "note": "Over 8 of 8 sites, with a standard error of about 0.08.", "HSE06, relaxed": 1.14}, {"member": "In:Ga:Zn = 2:1:1, cooled at 10 K/ps", "note": "Over 8 of 8 sites, with a standard error of about 0.08.", "HSE06, relaxed": 1.3}, {"member": "In:Ga:Zn = 3:1:1, cooled at 10 K/ps", "note": "Over 8 of 8 sites, with a standard error of about 0.10.", "HSE06, relaxed": 1.23}, {"member": "In:Ga:Zn = 4:1:1, cooled at 10 K/ps", "note": "Over 7 of 7 sites, with a standard error of about 0.07.", "HSE06, relaxed": 1.37}, {"member": "In:Ga:Zn = 10:1:1, cooled at 30 K/ps", "note": "Over 7 of 7 sites, with a standard error of about 0.03.", "HSE06, relaxed": 1.34}]}, {"quantity": "the mean over sites of the level (+1/0) over the valence edge, in eV", "methods_and_checks": ["Plane-wave PAW DFT in our DFT code, in periodic amorphous cells of about 72 metal atoms that a learned potential quenched and r²SCAN relaxed. r²SCAN found the structures, and the hybrids are single points there. DD-PBE0 has 1/ε∞ of exact exchange, and HISS is a double range-separated hybrid. Each site is an O that was chosen for having the largest share of its cell's highest filled level in r²SCAN. \"HSE06, relaxed\" is no single point, but has each structure converged again in HSE06. At each charge DFT relaxed starting structures about the site. Where a first round of those gave a form of the wanted sort, with an even number of electrons, a learned potential proposed more. The lowest form of that sort was taken, which needn't be the lowest in the cell. Where hops were searched, it then settled, step by step, into any lower minimum that it reaches with its charge kept, either over less than 0.2 eV or, if that minimum is no hop away, by a way no higher than its lowest hop. The film wasn't annealed about it. No atom comes or goes, and charge 0 is the perfect film. At +2 two O are bonded, as a peroxide. The first starts lay within about 3.5 Å of the chosen O, and were followed wherever they relaxed to. At +1 one hole is trapped, within 4.2 Å of the chosen O, and may lie on other atoms. A single hole counts as trapped if two atoms have at least 0.45 of its spin in r²SCAN, by Hirshfeld's moments. r²SCAN tends to spread a hole, and to distort the film too little about it. It may find none where a hybrid would, and the hybrids' single points may bind one too weakly. That, or a missed form, would make the correlation energy U too low. So a hole was also relaxed in HSE06 directly, with the metals pushed back from one O near the defect, and the spin set there. It began from r²SCAN's lowest minimum, or from the form with no hole, and r²SCAN's starts may include its result. In \"HSE06, relaxed\", levels and comparisons between sites take the lower of the two forms, unless that hole went over 4.2 Å away. Where it's over 0.1 eV the lower, those comparisons leave out the other methods' values that involve this charge, as a film's means always do. They leave out those values in every method where HSE06's hole didn't stay at the defect, and r²SCAN's lies over 0.2 eV above one that spread or went elsewhere. A formation energy has the Fermi level at the same method's conduction edge and has Kumagai and Oba's correction for a charge's images. A level (q/q′) is the Fermi level at which those charges' lowest forms tie. Unless they say otherwise, levels are counted from the same method's conduction edge in the perfect cell, with its atoms at rest, so a positive one is in the band. The valence edge is that cell's highest filled level, and a level under it means that the holes would rather be in the band. Two charges' forms may lie at different places, and what is calculated from both then includes the energy of that move. A site that has no such form, as one that traps nothing, has no value. Two sites that lead to one form count once. The methods share their sites, so they can agree on a difference that is only the sites' scatter. At 30 sites of ten such defects in three compositions, r²SCAN's search was repeated with up to twice the starts and other random shakes. Of their 55 forms, 51 kept their energy within 0.05 eV. The other four differed by 0.3 to 0.5 eV (20 to 35% of r²SCAN's mean gap), two each way, so a search can miss a lower form. In cells four times as large, relaxed again in r²SCAN at the lower cutoff and with no new search, 55 formation energies moved by 0.13 eV, and 39 levels by 0.12 (root mean squares; both about 9% of that gap). Those of charged added O, of two holes and of two trapped electrons moved by up to 0.5. One lone hole spread further there. At the same structures, 16 r²SCAN levels differed in VASP by 0.04 eV, and 47 formation energies by 0.08 (root mean squares; 3 and 6% of that gap). From each method's conduction edge, 27 two-electron levels of added O, and of N, F or Cl in an O's place, lay on average 0.60 eV higher in r²SCAN than in the RPA with G₀W₀'s edge, and 0.42 higher in HSE06 (20 and 14% of G₀W₀'s gap). DD-PBE0's and HISS's differed from the RPA's by 2 and 4% of it (root mean squares). No energy or level of this defect in an amorphous film was compared with a measurement, so those and their trends with composition are unchecked. We found no sound measured energy of a peroxide of In, Ga or Zn. In crystals, the enthalpies of making Li₂O₂, SrO₂ and BaO₂ from their metals' oxides and O₂ were compared with measured ones, at 298 K and with r²SCAN's harmonic modes. HSE06's were too high by 0.29 eV for each added O (a root mean square; 49% of their size), which misses our bar of 0.2 eV, DD-PBE0's by 49%, HISS's by 41% and r²SCAN's by 27%. HSE06's changes between metals were off by 17% of the measured changes, within our bar of 50%. In crystalline β-Ga₂O₃ a spin resonance is put down to a hole that traps itself on one O, though that is disputed. r²SCAN's search found none there, which is a miss. HSE06's direct relaxation was added after that, and so doesn't count, but traps one, with its level 0.14 eV (3% of the gap) over the valence edge. HSE06's gap of amorphous InGaZnO₄ is 21% under measured ones, and DD-PBE0's and HISS's are 8 to 9% over."], "members": [{"member": "In:Ga:Zn = 0:1:1, cooled at 10 K/ps", "note": "Over 8 of 8 sites, with a standard error of about 0.05.", "HSE06, relaxed": 0.43}, {"member": "In:Ga:Zn = 1:1:1, cooled at 10 K/ps", "note": "Over 8 of 8 sites, with a standard error of about 0.06.", "HSE06, relaxed": 0.52}, {"member": "In:Ga:Zn = 2:1:1, cooled at 10 K/ps", "note": "Over 8 of 8 sites, with a standard error of about 0.03.", "HSE06, relaxed": 0.64}, {"member": "In:Ga:Zn = 3:1:1, cooled at 10 K/ps", "note": "Over 8 of 8 sites, with a standard error of about 0.05.", "HSE06, relaxed": 0.6}, {"member": "In:Ga:Zn = 4:1:1, cooled at 10 K/ps", "note": "Over 7 of 7 sites, with a standard error of about 0.07.", "HSE06, relaxed": 0.62}, {"member": "In:Ga:Zn = 10:1:1, cooled at 30 K/ps", "note": "Over 7 of 7 sites, with a standard error of about 0.05.", "HSE06, relaxed": 0.58}]}, {"quantity": "the mean over sites of the correlation energy U, which is the second electron's level less the first's, in eV", "methods_and_checks": ["Plane-wave PAW DFT in our DFT code, in periodic amorphous cells of about 72 metal atoms that a learned potential quenched and r²SCAN relaxed. r²SCAN found the structures, and the hybrids are single points there. DD-PBE0 has 1/ε∞ of exact exchange, and HISS is a double range-separated hybrid. Each site is an O that was chosen for having the largest share of its cell's highest filled level in r²SCAN. \"HSE06, relaxed\" is no single point, but has each structure converged again in HSE06. At each charge DFT relaxed starting structures about the site. Where a first round of those gave a form of the wanted sort, with an even number of electrons, a learned potential proposed more. The lowest form of that sort was taken, which needn't be the lowest in the cell. Where hops were searched, it then settled, step by step, into any lower minimum that it reaches with its charge kept, either over less than 0.2 eV or, if that minimum is no hop away, by a way no higher than its lowest hop. The film wasn't annealed about it. No atom comes or goes, and charge 0 is the perfect film. At +2 two O are bonded, as a peroxide. The first starts lay within about 3.5 Å of the chosen O, and were followed wherever they relaxed to. At +1 one hole is trapped, within 4.2 Å of the chosen O, and may lie on other atoms. A single hole counts as trapped if two atoms have at least 0.45 of its spin in r²SCAN, by Hirshfeld's moments. r²SCAN tends to spread a hole, and to distort the film too little about it. It may find none where a hybrid would, and the hybrids' single points may bind one too weakly. That, or a missed form, would make the correlation energy U too low. So a hole was also relaxed in HSE06 directly, with the metals pushed back from one O near the defect, and the spin set there. It began from r²SCAN's lowest minimum, or from the form with no hole, and r²SCAN's starts may include its result. In \"HSE06, relaxed\", levels and comparisons between sites take the lower of the two forms, unless that hole went over 4.2 Å away. Where it's over 0.1 eV the lower, those comparisons leave out the other methods' values that involve this charge, as a film's means always do. They leave out those values in every method where HSE06's hole didn't stay at the defect, and r²SCAN's lies over 0.2 eV above one that spread or went elsewhere. A formation energy has the Fermi level at the same method's conduction edge and has Kumagai and Oba's correction for a charge's images. A level (q/q′) is the Fermi level at which those charges' lowest forms tie. Unless they say otherwise, levels are counted from the same method's conduction edge in the perfect cell, with its atoms at rest, so a positive one is in the band. The valence edge is that cell's highest filled level, and a level under it means that the holes would rather be in the band. Two charges' forms may lie at different places, and what is calculated from both then includes the energy of that move. A site that has no such form, as one that traps nothing, has no value. Two sites that lead to one form count once. The methods share their sites, so they can agree on a difference that is only the sites' scatter. At 30 sites of ten such defects in three compositions, r²SCAN's search was repeated with up to twice the starts and other random shakes. Of their 55 forms, 51 kept their energy within 0.05 eV. The other four differed by 0.3 to 0.5 eV (20 to 35% of r²SCAN's mean gap), two each way, so a search can miss a lower form. In cells four times as large, relaxed again in r²SCAN at the lower cutoff and with no new search, 55 formation energies moved by 0.13 eV, and 39 levels by 0.12 (root mean squares; both about 9% of that gap). Those of charged added O, of two holes and of two trapped electrons moved by up to 0.5. One lone hole spread further there. At the same structures, 16 r²SCAN levels differed in VASP by 0.04 eV, and 47 formation energies by 0.08 (root mean squares; 3 and 6% of that gap). From each method's conduction edge, 27 two-electron levels of added O, and of N, F or Cl in an O's place, lay on average 0.60 eV higher in r²SCAN than in the RPA with G₀W₀'s edge, and 0.42 higher in HSE06 (20 and 14% of G₀W₀'s gap). DD-PBE0's and HISS's differed from the RPA's by 2 and 4% of it (root mean squares). No energy or level of this defect in an amorphous film was compared with a measurement, so those and their trends with composition are unchecked. We found no sound measured energy of a peroxide of In, Ga or Zn. In crystals, the enthalpies of making Li₂O₂, SrO₂ and BaO₂ from their metals' oxides and O₂ were compared with measured ones, at 298 K and with r²SCAN's harmonic modes. HSE06's were too high by 0.29 eV for each added O (a root mean square; 49% of their size), which misses our bar of 0.2 eV, DD-PBE0's by 49%, HISS's by 41% and r²SCAN's by 27%. HSE06's changes between metals were off by 17% of the measured changes, within our bar of 50%. In crystalline β-Ga₂O₃ a spin resonance is put down to a hole that traps itself on one O, though that is disputed. r²SCAN's search found none there, which is a miss. HSE06's direct relaxation was added after that, and so doesn't count, but traps one, with its level 0.14 eV (3% of the gap) over the valence edge. HSE06's gap of amorphous InGaZnO₄ is 21% under measured ones, and DD-PBE0's and HISS's are 8 to 9% over."], "members": [{"member": "In:Ga:Zn = 0:1:1, cooled at 10 K/ps", "note": "Over 8 of 8 sites, with a standard error of about 0.15.", "HSE06, relaxed": -0.64}, {"member": "In:Ga:Zn = 1:1:1, cooled at 10 K/ps", "note": "Over 8 of 8 sites, with a standard error of about 0.07.", "HSE06, relaxed": -0.62}, {"member": "In:Ga:Zn = 2:1:1, cooled at 10 K/ps", "note": "Over 8 of 8 sites, with a standard error of about 0.10.", "HSE06, relaxed": -0.66}, {"member": "In:Ga:Zn = 3:1:1, cooled at 10 K/ps", "note": "Over 8 of 8 sites, with a standard error of about 0.12.", "HSE06, relaxed": -0.63}, {"member": "In:Ga:Zn = 4:1:1, cooled at 10 K/ps", "note": "Over 7 of 7 sites, with a standard error of about 0.12.", "HSE06, relaxed": -0.75}, {"member": "In:Ga:Zn = 10:1:1, cooled at 30 K/ps", "note": "Over 7 of 7 sites, with a standard error of about 0.06.", "HSE06, relaxed": -0.76}]}, {"quantity": "the mean over sites of the formation energy at charge +2, in eV", "methods_and_checks": ["Plane-wave PAW DFT in our DFT code, in periodic amorphous cells of about 72 metal atoms that a learned potential quenched and r²SCAN relaxed. r²SCAN found the structures, and the hybrids are single points there. DD-PBE0 has 1/ε∞ of exact exchange, and HISS is a double range-separated hybrid. Each site is an O that was chosen for having the largest share of its cell's highest filled level in r²SCAN. \"HSE06, relaxed\" is no single point, but has each structure converged again in HSE06. At each charge DFT relaxed starting structures about the site. Where a first round of those gave a form of the wanted sort, with an even number of electrons, a learned potential proposed more. The lowest form of that sort was taken, which needn't be the lowest in the cell. Where hops were searched, it then settled, step by step, into any lower minimum that it reaches with its charge kept, either over less than 0.2 eV or, if that minimum is no hop away, by a way no higher than its lowest hop. The film wasn't annealed about it. No atom comes or goes, and charge 0 is the perfect film. At +2 two O are bonded, as a peroxide. The first starts lay within about 3.5 Å of the chosen O, and were followed wherever they relaxed to. At +1 one hole is trapped, within 4.2 Å of the chosen O, and may lie on other atoms. A single hole counts as trapped if two atoms have at least 0.45 of its spin in r²SCAN, by Hirshfeld's moments. r²SCAN tends to spread a hole, and to distort the film too little about it. It may find none where a hybrid would, and the hybrids' single points may bind one too weakly. That, or a missed form, would make the correlation energy U too low. So a hole was also relaxed in HSE06 directly, with the metals pushed back from one O near the defect, and the spin set there. It began from r²SCAN's lowest minimum, or from the form with no hole, and r²SCAN's starts may include its result. In \"HSE06, relaxed\", levels and comparisons between sites take the lower of the two forms, unless that hole went over 4.2 Å away. Where it's over 0.1 eV the lower, those comparisons leave out the other methods' values that involve this charge, as a film's means always do. They leave out those values in every method where HSE06's hole didn't stay at the defect, and r²SCAN's lies over 0.2 eV above one that spread or went elsewhere. A formation energy has the Fermi level at the same method's conduction edge and has Kumagai and Oba's correction for a charge's images. A level (q/q′) is the Fermi level at which those charges' lowest forms tie. Unless they say otherwise, levels are counted from the same method's conduction edge in the perfect cell, with its atoms at rest, so a positive one is in the band. The valence edge is that cell's highest filled level, and a level under it means that the holes would rather be in the band. Two charges' forms may lie at different places, and what is calculated from both then includes the energy of that move. A site that has no such form, as one that traps nothing, has no value. Two sites that lead to one form count once. The methods share their sites, so they can agree on a difference that is only the sites' scatter. At 30 sites of ten such defects in three compositions, r²SCAN's search was repeated with up to twice the starts and other random shakes. Of their 55 forms, 51 kept their energy within 0.05 eV. The other four differed by 0.3 to 0.5 eV (20 to 35% of r²SCAN's mean gap), two each way, so a search can miss a lower form. In cells four times as large, relaxed again in r²SCAN at the lower cutoff and with no new search, 55 formation energies moved by 0.13 eV, and 39 levels by 0.12 (root mean squares; both about 9% of that gap). Those of charged added O, of two holes and of two trapped electrons moved by up to 0.5. One lone hole spread further there. At the same structures, 16 r²SCAN levels differed in VASP by 0.04 eV, and 47 formation energies by 0.08 (root mean squares; 3 and 6% of that gap). From each method's conduction edge, 27 two-electron levels of added O, and of N, F or Cl in an O's place, lay on average 0.60 eV higher in r²SCAN than in the RPA with G₀W₀'s edge, and 0.42 higher in HSE06 (20 and 14% of G₀W₀'s gap). DD-PBE0's and HISS's differed from the RPA's by 2 and 4% of it (root mean squares). No energy or level of this defect in an amorphous film was compared with a measurement, so those and their trends with composition are unchecked. We found no sound measured energy of a peroxide of In, Ga or Zn. In crystals, the enthalpies of making Li₂O₂, SrO₂ and BaO₂ from their metals' oxides and O₂ were compared with measured ones, at 298 K and with r²SCAN's harmonic modes. HSE06's were too high by 0.29 eV for each added O (a root mean square; 49% of their size), which misses our bar of 0.2 eV, DD-PBE0's by 49%, HISS's by 41% and r²SCAN's by 27%. HSE06's changes between metals were off by 17% of the measured changes, within our bar of 50%. In crystalline β-Ga₂O₃ a spin resonance is put down to a hole that traps itself on one O, though that is disputed. r²SCAN's search found none there, which is a miss. HSE06's direct relaxation was added after that, and so doesn't count, but traps one, with its level 0.14 eV (3% of the gap) over the valence edge. HSE06's gap of amorphous InGaZnO₄ is 21% under measured ones, and DD-PBE0's and HISS's are 8 to 9% over."], "members": [{"member": "In:Ga:Zn = 0:1:1, cooled at 10 K/ps", "note": "Over 8 of 8 sites, with a standard error of about 0.17.", "r²SCAN": 3.91, "HSE06": 4.42, "DD-PBE0": 5.51, "HISS": 5.35, "HSE06, relaxed": 4.43}, {"member": "In:Ga:Zn = 1:1:1, cooled at 10 K/ps", "note": "Over 8 of 8 sites, with a standard error of about 0.12.", "r²SCAN": 3.0, "HSE06": 3.37, "DD-PBE0": 4.2, "HISS": 4.3, "HSE06, relaxed": 3.42}, {"member": "In:Ga:Zn = 2:1:1, cooled at 10 K/ps", "note": "Over 8 of 8 sites, with a standard error of about 0.12.", "r²SCAN": 2.45, "HSE06": 2.76, "DD-PBE0": 3.51, "HISS": 3.66, "HSE06, relaxed": 2.82}, {"member": "In:Ga:Zn = 3:1:1, cooled at 10 K/ps", "note": "Over 8 of 8 sites, with a standard error of about 0.12.", "r²SCAN": 2.4, "HSE06": 2.71, "DD-PBE0": 3.41, "HISS": 3.66, "HSE06, relaxed": 2.76}, {"member": "In:Ga:Zn = 4:1:1, cooled at 10 K/ps", "note": "Over 7 of 7 sites, with a standard error of about 0.06.", "r²SCAN": 2.22, "HSE06": 2.49, "DD-PBE0": 3.16, "HISS": 3.4, "HSE06, relaxed": 2.56}, {"member": "In:Ga:Zn = 10:1:1, cooled at 30 K/ps", "note": "Over 7 of 7 sites, with a standard error of about 0.10.", "r²SCAN": 2.05, "HSE06": 2.28, "DD-PBE0": 2.89, "HISS": 3.18, "HSE06, relaxed": 2.34}], "agreement": {"margin": 0.24, "all methods": {"on_each_member's_sign": {"agree": 6, "disagree": 0}, "on_each_pair's_order": {"agree": 11, "disagree": 0, "too_close_to_tell": 4}}, "HSE06 against r²SCAN": {"on_each_member's_sign": {"agree": 6, "disagree": 0}, "on_each_pair's_order": {"agree": 11, "disagree": 0, "too_close_to_tell": 4}, "mean_difference": 0.333, "mean_absolute_difference_as_percent_of_the_mean_size": 12.5, "mean_absolute_difference_in_changes_between_members_as_percent_of_their_mean_size": 14.5}, "DD-PBE0 against r²SCAN": {"on_each_member's_sign": {"agree": 6, "disagree": 0}, "on_each_pair's_order": {"agree": 11, "disagree": 0, "too_close_to_tell": 4}, "mean_difference": 1.11, "mean_absolute_difference_as_percent_of_the_mean_size": 41.5, "mean_absolute_difference_in_changes_between_members_as_percent_of_their_mean_size": 39.6}, "HISS against r²SCAN": {"on_each_member's_sign": {"agree": 6, "disagree": 0}, "on_each_pair's_order": {"agree": 11, "disagree": 0, "too_close_to_tell": 4}, "mean_difference": 1.25, "mean_absolute_difference_as_percent_of_the_mean_size": 46.9, "mean_absolute_difference_in_changes_between_members_as_percent_of_their_mean_size": 16.8}, "HSE06, relaxed against r²SCAN": {"on_each_member's_sign": {"agree": 6, "disagree": 0}, "on_each_pair's_order": {"agree": 11, "disagree": 0, "too_close_to_tell": 4}, "mean_difference": 0.383, "mean_absolute_difference_as_percent_of_the_mean_size": 14.3, "mean_absolute_difference_in_changes_between_members_as_percent_of_their_mean_size": 12.0}}}, {"quantity": "the mean over sites of the formation energy at charge +1, in eV", "methods_and_checks": ["Plane-wave PAW DFT in our DFT code, in periodic amorphous cells of about 72 metal atoms that a learned potential quenched and r²SCAN relaxed. r²SCAN found the structures, and the hybrids are single points there. DD-PBE0 has 1/ε∞ of exact exchange, and HISS is a double range-separated hybrid. Each site is an O that was chosen for having the largest share of its cell's highest filled level in r²SCAN. \"HSE06, relaxed\" is no single point, but has each structure converged again in HSE06. At each charge DFT relaxed starting structures about the site. Where a first round of those gave a form of the wanted sort, with an even number of electrons, a learned potential proposed more. The lowest form of that sort was taken, which needn't be the lowest in the cell. Where hops were searched, it then settled, step by step, into any lower minimum that it reaches with its charge kept, either over less than 0.2 eV or, if that minimum is no hop away, by a way no higher than its lowest hop. The film wasn't annealed about it. No atom comes or goes, and charge 0 is the perfect film. At +2 two O are bonded, as a peroxide. The first starts lay within about 3.5 Å of the chosen O, and were followed wherever they relaxed to. At +1 one hole is trapped, within 4.2 Å of the chosen O, and may lie on other atoms. A single hole counts as trapped if two atoms have at least 0.45 of its spin in r²SCAN, by Hirshfeld's moments. r²SCAN tends to spread a hole, and to distort the film too little about it. It may find none where a hybrid would, and the hybrids' single points may bind one too weakly. That, or a missed form, would make the correlation energy U too low. So a hole was also relaxed in HSE06 directly, with the metals pushed back from one O near the defect, and the spin set there. It began from r²SCAN's lowest minimum, or from the form with no hole, and r²SCAN's starts may include its result. In \"HSE06, relaxed\", levels and comparisons between sites take the lower of the two forms, unless that hole went over 4.2 Å away. Where it's over 0.1 eV the lower, those comparisons leave out the other methods' values that involve this charge, as a film's means always do. They leave out those values in every method where HSE06's hole didn't stay at the defect, and r²SCAN's lies over 0.2 eV above one that spread or went elsewhere. A formation energy has the Fermi level at the same method's conduction edge and has Kumagai and Oba's correction for a charge's images. A level (q/q′) is the Fermi level at which those charges' lowest forms tie. Unless they say otherwise, levels are counted from the same method's conduction edge in the perfect cell, with its atoms at rest, so a positive one is in the band. The valence edge is that cell's highest filled level, and a level under it means that the holes would rather be in the band. Two charges' forms may lie at different places, and what is calculated from both then includes the energy of that move. A site that has no such form, as one that traps nothing, has no value. Two sites that lead to one form count once. The methods share their sites, so they can agree on a difference that is only the sites' scatter. At 30 sites of ten such defects in three compositions, r²SCAN's search was repeated with up to twice the starts and other random shakes. Of their 55 forms, 51 kept their energy within 0.05 eV. The other four differed by 0.3 to 0.5 eV (20 to 35% of r²SCAN's mean gap), two each way, so a search can miss a lower form. In cells four times as large, relaxed again in r²SCAN at the lower cutoff and with no new search, 55 formation energies moved by 0.13 eV, and 39 levels by 0.12 (root mean squares; both about 9% of that gap). Those of charged added O, of two holes and of two trapped electrons moved by up to 0.5. One lone hole spread further there. At the same structures, 16 r²SCAN levels differed in VASP by 0.04 eV, and 47 formation energies by 0.08 (root mean squares; 3 and 6% of that gap). From each method's conduction edge, 27 two-electron levels of added O, and of N, F or Cl in an O's place, lay on average 0.60 eV higher in r²SCAN than in the RPA with G₀W₀'s edge, and 0.42 higher in HSE06 (20 and 14% of G₀W₀'s gap). DD-PBE0's and HISS's differed from the RPA's by 2 and 4% of it (root mean squares). No energy or level of this defect in an amorphous film was compared with a measurement, so those and their trends with composition are unchecked. We found no sound measured energy of a peroxide of In, Ga or Zn. In crystals, the enthalpies of making Li₂O₂, SrO₂ and BaO₂ from their metals' oxides and O₂ were compared with measured ones, at 298 K and with r²SCAN's harmonic modes. HSE06's were too high by 0.29 eV for each added O (a root mean square; 49% of their size), which misses our bar of 0.2 eV, DD-PBE0's by 49%, HISS's by 41% and r²SCAN's by 27%. HSE06's changes between metals were off by 17% of the measured changes, within our bar of 50%. In crystalline β-Ga₂O₃ a spin resonance is put down to a hole that traps itself on one O, though that is disputed. r²SCAN's search found none there, which is a miss. HSE06's direct relaxation was added after that, and so doesn't count, but traps one, with its level 0.14 eV (3% of the gap) over the valence edge. HSE06's gap of amorphous InGaZnO₄ is 21% under measured ones, and DD-PBE0's and HISS's are 8 to 9% over."], "members": [{"member": "In:Ga:Zn = 0:1:1, cooled at 10 K/ps", "note": "Over 8 of 8 sites, with a standard error of about 0.10.", "HSE06, relaxed": 2.54}, {"member": "In:Ga:Zn = 1:1:1, cooled at 10 K/ps", "note": "Over 8 of 8 sites, with a standard error of about 0.07.", "HSE06, relaxed": 2.02}, {"member": "In:Ga:Zn = 2:1:1, cooled at 10 K/ps", "note": "Over 8 of 8 sites, with a standard error of about 0.04.", "HSE06, relaxed": 1.74}, {"member": "In:Ga:Zn = 3:1:1, cooled at 10 K/ps", "note": "Over 8 of 8 sites, with a standard error of about 0.08.", "HSE06, relaxed": 1.69}, {"member": "In:Ga:Zn = 4:1:1, cooled at 10 K/ps", "note": "Over 7 of 7 sites, with a standard error of about 0.05.", "HSE06, relaxed": 1.66}, {"member": "In:Ga:Zn = 10:1:1, cooled at 30 K/ps", "note": "Over 7 of 7 sites, with a standard error of about 0.06.", "HSE06, relaxed": 1.55}]}]}